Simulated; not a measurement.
{"material": "amorphous SiO₂/largely crystalline HfO₂ with an oxide layer of 75% Sr and 25% Tc", "family": "dipole layers between amorphous silica and largely crystalline hafnia", "design": {"dopant": "Tc", "codopant": "Sr", "share": 75}, "added_cations_1e14_per_cm2": {"Sr": 5.44, "Tc": 1.81}, "method": "Learned potentials made this structure. NEP89 quenched the two films, and PET-MAD relaxed them, and then, with every mass set to 25 u, melted the middle of the stack at 5000 K, held it at 3200 K for 4.5 ps, cooled it to 1400 K in 9 ps and then to 100 K, and relaxed it. r²SCAN at 500 eV (PAW, Γ point, dipole correction) then relaxed it for up to 12 steps, towards 0.12 eV/Å. Atoms tagged 0 stayed where the potentials put them, and those tagged 2 moved as one body. The undoped stacks' and crystalline oxides' values were calculated beforehand in the DFT code, with the same PAW files. A threshold shift is the vacuum step of a blank, which is the same stack with a layer of HfO₂, less this stack's. In trials with Tc alone, no chain of bonds joined the silica to the hafnia in 8 of 11 cells. The shift of such a cell is that of two separate faces with the oxide between them, and not of a bonded gate stack.", "check_against_measurements": "This method missed its check: for six elements, differences between mean shifts were 0.32 V off, where 0.25 was allowed and predicting no change gives 0.44. That supports a large change's direction, and not its size. The other quantities are unchecked. Measured with Sr alone, in other stacks: the most negative of five caps of unknown dose (Kirsch et al., Applied Physics Letters, 2008), whose shifts were 0.25 to 0.6 V in size (Sivasubramani et al., VLSI Symposium 2007). No measured shift was compared for Tc.", "limits": "There is no silicon channel, gate metal or fixed charge, and the layer was put at the interface by hand. The potentials have no explicit long-range electrostatics. PET-MAD's energies favour large dipoles more than r²SCAN's do, so it probably exaggerates differences between layers. The slab's free faces can set its gap. The melt's height is fixed by an assumed volume for each oxide, which the added thickness mostly repeats.", "note": "This is one small glass. Its step scatters from glass to glass by 0.6 to 1.2 V, depending on the layer, so only the mean of many is a prediction. A state's shares are as the DFT code divides it among the atoms, and another division would give other shares.", "zero_of_the_shifts": "The blank only adds HfO₂ to HfO₂, which should shift nothing, yet its vacuum step lies 0.26 ± 0.05 V from that of the stack with no layer, for an unknown cause. So the zero of these shifts is unsure by about that much, and those from the blank were mostly more negative than the measured ones.", "threshold_shift_of_all_cells_V": {"mean": -0.883, "standard_error": 0.09, "cells": 110, "mean_from_the_stack_with_no_layer": -0.602}, "r2SCAN": {"vacuum_step_hafnia_less_silica_eV": -2.344, "slab_gap_eV": 1.109, "highest_filled_state_shares": {"O": 0.94, "Si": 0.05, "Hf": 0.0, "Tc": 0.0, "Sr": 0.01}, "lowest_empty_state_shares": {"O": 0.5, "Si": 0.0, "Hf": 0.0, "Tc": 0.49, "Sr": 0.01}, "threshold_shift_V": 0.667, "largest_force_left_eV_per_angstrom": 0.114, "dopants": {"Sr": {"effective_coordination_number": 5.27, "oxygen_bond_angstrom": 2.518, "share_of_its_oxygens_on_Si": 0.45, "share_of_its_oxygens_on_Hf": 0.35}, "Tc": {"effective_coordination_number": 3.99, "oxygen_bond_angstrom": 1.713, "share_of_its_oxygens_on_Si": 0.0, "share_of_its_oxygens_on_Hf": 0.12}}, "Si_O_Si_bridges": 43, "oxygens_on_one_Si": 10, "O_O_bonds": 0}, "structure_from_the_learned_potentials": {"cell_angstrom": [10.5, 10.5, 30.0], "elements": "O O O O Si O O Si Si Si O O Si O O O O Si Si O O O O O Si Si O Si O O O O O Si Si Si O Si Si Si Si O O O O O O Si O O O O O O O O O O Si Si Si O O Si O O Si O O O Si O O O Hf O O Hf O O O Hf O O Hf O Hf Hf O O O O Hf Hf Hf O O O Hf Hf O O O O O O O Hf Hf Hf Hf O O Hf Hf O O O O Hf O O Hf Hf O Hf O Hf O O O Hf O O O O O O Hf O O O O O O O O O O Tc Sr O O O O O O O O Sr Sr Tc Sr Sr Sr", "tags": "010010111110011101101110100110101000000001110010011010100001000001101110212112121222212221121112211222222211111112221111121121121212121222221211111111111111111111111", "positions_angstrom": [[6.782, 2.084, 7.491], [8.394, 4.445, 10.213], [2.41, 1.189, 8.288], [6.141, 0.869, 5.251], [0.03, 5.672, 16.365], [6.708, 7.78, 6.519], [6.317, 5.549, 11.614], [6.505, 1.272, 11.468], [9.9, 5.01, 9.74], [5.804, 6.912, 10.743], [1.694, 5.639, 12.332], [4.824, 8.987, 5.372], [7.979, 6.825, 6.937], [3.072, 9.456, 12.544], [4.815, 6.366, 9.609], [0.504, 4.168, 10.516], [10.348, 5.186, 8.173], [2.538, 0.314, 9.712], [8.711, 7.69, 9.849], [9.706, 1.882, 7.893], [2.419, 3.115, 12.259], [9.286, 8.962, 10.694], [9.826, 6.576, 10.309], [5.014, 4.557, 7.688], [4.369, 9.685, 11.653], [10.426, 5.354, 6.557], [1.465, 5.712, 6.105], [9.415, 3.813, 13.957], [2.061, 9.229, 9.36], [2.702, 5.34, 8.383], [0.092, 3.329, 12.967], [10.083, 3.88, 6.001], [6.696, 2.888, 11.776], [9.359, 0.531, 8.728], [7.016, 2.098, 5.878], [4.957, 0.007, 5.979], [5.346, 5.989, 5.429], [6.513, 0.741, 8.348], [1.21, 9.049, 8.011], [5.143, 7.518, 6.039], [9.977, 2.309, 6.347], [7.214, 7.536, 10.349], [10.152, 4.803, 15.04], [10.127, 10.231, 12.826], [9.336, 6.486, 6.062], [7.905, 10.429, 8.366], [4.041, 10.366, 10.196], [2.366, 6.455, 7.256], [0.948, 1.643, 6.012], [5.086, 8.167, 11.522], [6.3, 1.154, 9.885], [7.331, 5.355, 7.127], [1.55, 5.544, 16.99], [8.602, 1.874, 5.538], [4.151, 3.896, 10.188], [1.222, 7.476, 7.801], [6.362, 3.542, 5.478], [3.753, 7.246, 6.902], [2.174, 0.802, 6.692], [7.486, 4.347, 11.582], [5.979, 4.816, 6.407], [10.334, 9.829, 8.286], [5.356, 10.391, 7.577], [4.13, 4.898, 9.004], [1.809, 9.721, 6.664], [4.555, 2.472, 14.065], [1.218, 4.127, 12.009], [3.577, 0.885, 5.871], [9.458, 0.96, 10.276], [6.692, 8.14, 15.46], [9.257, 10.415, 11.501], [8.545, 7.534, 8.257], [7.51, 5.595, 22.923], [5.725, 9.471, 21.058], [2.258, 6.714, 23.219], [4.432, 9.637, 18.924], [3.284, 1.393, 16.234], [9.26, 1.463, 23.22], [7.646, 9.79, 19.437], [7.508, 8.121, 22.73], [7.493, 6.932, 19.161], [4.008, 4.13, 24.319], [4.0, 2.874, 22.736], [5.758, 8.087, 24.682], [2.258, 1.465, 23.221], [5.201, 3.483, 16.535], [5.76, 6.713, 23.214], [4.008, 9.38, 24.317], [2.261, 5.28, 24.749], [10.142, 7.227, 16.114], [1.653, 9.344, 17.047], [0.505, 8.121, 22.733], [7.373, 8.238, 20.657], [5.838, 0.356, 19.539], [4.106, 2.957, 20.536], [5.762, 5.279, 24.743], [0.506, 2.871, 22.738], [5.721, 6.936, 21.025], [9.161, 0.648, 18.931], [5.759, 1.463, 23.219], [9.259, 2.836, 24.691], [2.256, 8.087, 24.689], [5.758, 0.027, 24.746], [2.26, 0.029, 24.747], [4.008, 0.348, 22.927], [7.508, 2.871, 22.735], [7.412, 5.454, 15.301], [10.491, 8.699, 17.42], [5.626, 5.695, 19.382], [0.371, 2.944, 20.576], [3.986, 8.42, 20.512], [9.142, 4.228, 20.819], [7.435, 1.825, 18.888], [0.508, 9.376, 24.318], [7.509, 9.375, 24.316], [9.259, 0.026, 24.747], [2.229, 6.896, 20.988], [3.729, 4.504, 19.28], [9.288, 10.356, 17.056], [9.174, 5.69, 19.418], [5.628, 6.135, 17.241], [7.509, 0.346, 22.929], [7.45, 3.096, 20.572], [2.217, 5.849, 18.865], [9.258, 8.084, 24.685], [0.72, 8.265, 20.674], [3.955, 6.994, 19.055], [7.51, 4.129, 24.316], [5.828, 1.692, 21.122], [9.258, 5.278, 24.745], [5.731, 4.229, 20.843], [0.509, 4.128, 24.322], [2.242, 2.136, 20.951], [5.758, 2.838, 24.687], [10.361, 9.607, 19.419], [0.509, 0.344, 22.928], [0.511, 5.593, 22.929], [2.257, 2.838, 24.692], [9.261, 6.712, 23.216], [4.0, 8.123, 22.733], [9.181, 1.632, 21.01], [4.008, 5.597, 22.928], [0.856, 4.689, 19.763], [2.29, 9.489, 20.63], [8.716, 2.587, 14.737], [0.185, 1.96, 18.848], [9.273, 7.205, 21.046], [4.888, 6.22, 14.499], [8.363, 4.576, 12.925], [4.766, 2.054, 15.703], [4.164, 4.522, 12.48], [1.587, 0.816, 10.832], [9.521, 5.086, 17.536], [7.796, 0.436, 12.082], [0.412, 7.15, 18.923], [6.114, 0.977, 15.87], [4.459, 1.8, 18.999], [5.353, 0.408, 12.253], [7.381, 4.496, 19.02], [7.788, 3.456, 16.854], [2.384, 0.508, 18.559], [6.135, 6.535, 15.622], [1.775, 1.04, 13.091], [8.341, 0.187, 14.697], [1.343, 7.931, 11.614]]}, "structure_after_r2SCAN": {"cell_angstrom": [10.5, 10.5, 30.0], "elements": "O O O O Si O O Si Si Si O O Si O O O O Si Si O O O O O Si Si O Si O O O O O Si Si Si O Si Si Si Si O O O O O O Si O O O O O O O O O O Si Si Si O O Si O O Si O O O Si O O O Hf O O Hf O O O Hf O O Hf O Hf Hf O O O O Hf Hf Hf O O O Hf Hf O O O O O O O Hf Hf Hf Hf O O Hf Hf O O O O Hf O O Hf Hf O Hf O Hf O O O Hf O O O O O O Hf O O O O O O O O O O Tc Sr O O O O O O O O Sr Sr Tc Sr Sr Sr", "tags": "010010111110011101101110100110101000000001110010011010100001000001101110212112121222212221121112211222222211111112221111121121121212121222221211111111111111111111111", "positions_angstrom": [[6.782, 2.084, 7.491], [8.254, 4.492, 10.078], [2.41, 1.189, 8.288], [6.141, 0.869, 5.251], [-0.469, 6.064, 16.181], [6.708, 7.78, 6.519], [6.218, 5.604, 11.562], [6.414, 1.314, 11.428], [9.807, 5.022, 9.71], [5.739, 6.979, 10.712], [1.559, 5.686, 12.294], [4.824, 8.987, 5.372], [7.979, 6.825, 6.937], [3.024, 9.498, 12.598], [4.748, 6.397, 9.598], [0.321, 4.139, 10.562], [10.348, 5.186, 8.173], [2.495, 0.325, 9.718], [8.664, 7.707, 9.848], [9.706, 1.882, 7.893], [2.289, 3.167, 12.26], [9.25, 8.972, 10.705], [9.746, 6.573, 10.323], [5.014, 4.557, 7.688], [4.304, 9.73, 11.686], [10.426, 5.354, 6.557], [1.465, 5.712, 6.105], [9.2, 3.956, 13.877], [2.06, 9.235, 9.358], [2.702, 5.34, 8.383], [-0.003, 3.431, 13.086], [10.083, 3.88, 6.001], [6.637, 2.921, 11.719], [9.359, 0.531, 8.728], [7.016, 2.098, 5.878], [4.957, 0.007, 5.979], [5.346, 5.989, 5.429], [6.513, 0.741, 8.348], [1.21, 9.049, 8.011], [5.143, 7.518, 6.039], [9.977, 2.309, 6.347], [7.148, 7.604, 10.313], [9.725, 5.081, 14.938], [10.011, 10.303, 12.838], [9.336, 6.486, 6.062], [7.905, 10.429, 8.366], [3.992, 10.417, 10.238], [2.366, 6.455, 7.256], [0.948, 1.643, 6.012], [5.029, 8.221, 11.515], [6.223, 1.158, 9.86], [7.331, 5.355, 7.127], [1.034, 5.948, 16.817], [8.602, 1.874, 5.538], [4.154, 3.88, 10.172], [1.222, 7.476, 7.801], [6.362, 3.542, 5.478], [3.753, 7.246, 6.902], [2.174, 0.802, 6.692], [7.362, 4.394, 11.454], [5.979, 4.816, 6.407], [10.334, 9.829, 8.286], [5.356, 10.391, 7.577], [4.13, 4.898, 9.004], [1.809, 9.721, 6.664], [4.486, 2.702, 13.929], [1.074, 4.164, 12.028], [3.577, 0.885, 5.871], [9.428, 0.982, 10.268], [6.304, 8.408, 15.208], [9.192, 10.442, 11.481], [8.545, 7.534, 8.257], [6.88, 6.029, 22.682], [5.1, 9.89, 20.817], [1.628, 7.148, 22.979], [3.833, 10.046, 18.662], [2.922, 1.668, 15.948], [8.63, 1.897, 22.98], [7.053, 10.194, 19.24], [6.878, 8.555, 22.49], [6.877, 7.335, 18.93], [3.378, 4.565, 24.079], [3.37, 3.308, 22.496], [5.128, 8.521, 24.442], [1.628, 1.9, 22.98], [4.826, 3.757, 16.429], [5.13, 7.147, 22.974], [3.377, 9.814, 24.077], [1.631, 5.714, 24.509], [9.653, 7.607, 15.86], [1.052, 9.789, 16.764], [-0.125, 8.555, 22.493], [6.748, 8.638, 20.421], [5.237, 0.761, 19.293], [3.49, 3.36, 20.299], [5.131, 5.713, 24.502], [-0.124, 3.306, 22.498], [5.102, 7.346, 20.786], [8.552, 1.032, 18.686], [5.129, 1.897, 22.979], [8.629, 3.27, 24.45], [1.626, 8.522, 24.448], [5.128, 0.461, 24.505], [1.629, 0.463, 24.506], [3.378, 0.782, 22.687], [6.878, 3.305, 22.495], [6.848, 5.679, 15.04], [9.933, 9.079, 17.193], [5.042, 6.092, 19.133], [-0.253, 3.356, 20.332], [3.385, 8.838, 20.254], [8.53, 4.638, 20.613], [6.829, 2.216, 18.662], [-0.122, 9.81, 24.077], [6.879, 9.81, 24.076], [8.629, 0.46, 24.507], [1.622, 7.323, 20.753], [3.116, 4.905, 19.068], [8.693, 10.694, 16.857], [8.581, 6.102, 19.218], [5.082, 6.505, 16.98], [6.879, 0.78, 22.688], [6.847, 3.499, 20.328], [1.637, 6.26, 18.69], [8.628, 8.518, 24.445], [0.118, 8.699, 20.442], [3.38, 7.396, 18.81], [6.88, 4.563, 24.075], [5.211, 2.104, 20.882], [8.628, 5.712, 24.504], [5.13, 4.635, 20.581], [-0.121, 4.562, 24.082], [1.614, 2.549, 20.706], [5.127, 3.273, 24.447], [9.786, 10.041, 19.191], [-0.121, 0.779, 22.687], [-0.119, 6.027, 22.688], [1.627, 3.272, 24.452], [8.63, 7.146, 22.975], [3.37, 8.557, 22.493], [8.568, 2.043, 20.779], [3.378, 6.031, 22.688], [0.236, 5.117, 19.568], [1.692, 9.908, 20.369], [8.419, 2.783, 14.652], [-0.487, 2.42, 18.575], [8.656, 7.628, 20.807], [4.386, 6.602, 14.247], [8.278, 4.687, 12.748], [4.47, 2.315, 15.583], [3.979, 4.681, 12.358], [1.512, 0.788, 10.83], [8.978, 5.547, 17.342], [7.709, 0.46, 11.997], [-0.16, 7.583, 18.704], [5.78, 1.225, 15.898], [3.843, 2.207, 18.772], [5.295, 0.463, 12.285], [6.822, 4.895, 18.783], [7.428, 3.792, 16.644], [1.789, 0.939, 18.277], [5.644, 6.844, 15.366], [1.673, 1.075, 13.096], [7.948, 0.397, 14.513], [1.229, 8.01, 11.698]]}, "run_times": ["melt and quench of 2 cells with the learned potential PET-MAD, 64 runs (165 atoms): 2,570 to 5,866 s each on 4 vCPUs (AMD EPYC, Intel Xeon).", "r²SCAN relaxation, 127 runs (165 atoms): 171 to 1,228 s each on 16 vCPUs (AMD EPYC, Intel Xeon).", "HSE06 single point, 4 runs (165 atoms): 699 to 2,235 s each on 16 vCPUs (AMD EPYC, Intel Xeon)."]}